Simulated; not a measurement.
{"material": "amorphous SiO₂/largely crystalline HfO₂ with an oxide layer of 75% Ag and 25% C", "family": "dipole layers between amorphous silica and largely crystalline hafnia", "design": {"dopant": "C", "codopant": "Ag", "share": 75}, "added_cations_1e14_per_cm2": {"Ag": 5.44, "C": 1.81}, "method": "Learned potentials made this structure. NEP89 quenched the two films, and PET-MAD relaxed them, and then, with every mass set to 25 u, melted the middle of the stack at 5000 K, held it at 3200 K for 4.5 ps, cooled it to 1400 K in 9 ps and then to 100 K, and relaxed it. r²SCAN at 500 eV (PAW, Γ point, dipole correction) then relaxed it for up to 12 steps, towards 0.12 eV/Å. Atoms tagged 0 stayed where the potentials put them, and those tagged 2 moved as one body. The undoped stacks' and crystalline oxides' values were calculated beforehand in the DFT code, with the same PAW files. A threshold shift is the vacuum step of a blank, which is the same stack with a layer of HfO₂, less this stack's. In trials with C alone, no chain of bonds joined the silica to the hafnia in 12 of 16 cells. The shift of such a cell is that of two separate faces with the oxide between them, and not of a bonded gate stack. About half of the carbon was free CO₂.", "check_against_measurements": "This method missed its check: for six elements, differences between mean shifts were 0.32 V off, where 0.25 was allowed and predicting no change gives 0.44. That supports a large change's direction, and not its size. The other quantities are unchecked. No measured shift was compared for Ag. No measured shift was compared for C.", "limits": "There is no silicon channel, gate metal or fixed charge, and the layer was put at the interface by hand. The potentials have no explicit long-range electrostatics. PET-MAD's energies favour large dipoles more than r²SCAN's do, so it probably exaggerates differences between layers. The slab's free faces can set its gap. The melt's height is fixed by an assumed volume for each oxide, which the added thickness mostly repeats.", "note": "This is one small glass. Its step scatters from glass to glass by 0.6 to 1.2 V, depending on the layer, so only the mean of many is a prediction. A state's shares are as the DFT code divides it among the atoms, and another division would give other shares.", "zero_of_the_shifts": "The blank only adds HfO₂ to HfO₂, which should shift nothing, yet its vacuum step lies 0.26 ± 0.05 V from that of the stack with no layer, for an unknown cause. So the zero of these shifts is unsure by about that much, and those from the blank were mostly more negative than the measured ones.", "threshold_shift_of_all_cells_V": {"mean": -0.906, "standard_error": 0.093, "cells": 125, "mean_from_the_stack_with_no_layer": -0.631}, "r2SCAN": {"vacuum_step_hafnia_less_silica_eV": -0.677, "slab_gap_eV": 2.386, "highest_filled_state_shares": {"O": 0.47, "Si": 0.0, "Hf": 0.04, "Ag": 0.5, "C": 0.0}, "lowest_empty_state_shares": {"O": 0.43, "Si": 0.04, "Hf": 0.03, "Ag": 0.49, "C": 0.01}, "threshold_shift_V": -0.299, "largest_force_left_eV_per_angstrom": 0.227, "dopants": {"Ag": {"effective_coordination_number": 2.62, "oxygen_bond_angstrom": 2.3, "share_of_its_oxygens_on_Si": 0.4, "share_of_its_oxygens_on_Hf": 0.6}, "C": {"effective_coordination_number": 2.4, "oxygen_bond_angstrom": 1.217, "share_of_its_oxygens_on_Si": 0.0, "share_of_its_oxygens_on_Hf": 0.4}}, "Si_O_Si_bridges": 46, "oxygens_on_one_Si": 4, "O_O_bonds": 0}, "structure_from_the_learned_potentials": {"cell_angstrom": [10.5, 10.5, 29.0], "elements": "O O O O O O Si O Si Si Si O O O O O Si Si Si O O O O O O Si Si Si O O O Si O O O O Si O O O O Si O O O O Si Si O O Si Si O O Si O O O O O Si Si Si Si O O O Si O O O Si O O Hf O O Hf O Hf O O O Hf O Hf O O O O Hf O Hf Hf Hf Hf O O O O O O Hf O O O Hf O Hf O O O O Hf O O Hf Hf O O O Hf O O Hf O Hf O O O Hf Hf O O O Hf Hf O O O O Hf O O Ag Ag O Ag O O O O O Ag Ag O C Ag C", "tags": "101110011011010001010010011000100001011110010000100011110011111001010101211122122221221112212111211211222111121122221212211221122111221221112221111111111111111", "positions_angstrom": [[7.681, 2.602, 9.773], [5.072, 6.774, 6.453], [5.693, 5.885, 9.822], [7.91, 4.468, 11.638], [0.978, 8.228, 11.98], [7.881, 7.636, 6.116], [1.552, 8.604, 6.459], [5.552, 8.52, 10.582], [4.078, 5.549, 9.802], [4.148, 9.952, 6.291], [7.974, 0.218, 11.555], [3.392, 6.669, 10.66], [2.979, 3.093, 6.36], [3.355, 2.021, 12.153], [3.766, 5.393, 8.183], [9.77, 1.144, 8.548], [4.413, 2.364, 6.592], [5.04, 9.938, 11.196], [8.202, 1.289, 8.952], [3.881, 4.02, 10.421], [1.189, 4.68, 7.942], [5.832, 3.13, 6.284], [3.927, 9.916, 12.446], [2.469, 7.542, 7.323], [9.342, 5.638, 5.395], [0.855, 6.641, 11.568], [2.845, 0.647, 12.866], [9.357, 4.074, 5.842], [6.7, 7.83, 8.308], [0.802, 9.751, 7.322], [0.999, 6.534, 9.949], [0.252, 5.694, 8.803], [4.373, 0.968, 5.744], [9.897, 6.681, 7.803], [2.63, 5.498, 5.86], [7.829, 6.975, 10.533], [3.447, 0.871, 8.745], [8.223, 1.777, 12.106], [0.584, 9.916, 9.962], [5.834, 2.889, 11.794], [9.822, 6.239, 11.939], [7.42, 2.819, 6.564], [1.883, 1.278, 8.562], [3.993, 4.39, 13.044], [0.444, 3.66, 5.754], [4.423, 2.023, 8.18], [1.805, 4.212, 6.486], [0.62, 0.262, 8.561], [6.426, 10.426, 11.988], [3.784, 10.035, 7.884], [9.432, 7.019, 6.263], [6.34, 7.835, 6.73], [2.805, 0.828, 14.473], [9.546, 4.967, 9.665], [6.409, 7.324, 9.816], [1.703, 5.623, 12.5], [8.34, 2.939, 5.156], [7.462, 1.465, 7.497], [2.931, 6.126, 14.785], [4.214, 0.401, 10.158], [4.262, 3.337, 11.826], [8.738, 5.665, 10.899], [2.598, 4.972, 13.687], [3.541, 6.37, 6.908], [8.438, 3.956, 7.24], [7.879, 0.049, 9.928], [2.795, 9.296, 5.586], [7.373, 2.996, 11.315], [5.598, 9.187, 6.166], [9.322, 9.91, 12.003], [0.24, 7.899, 5.719], [0.415, 9.688, 11.555], [7.866, 3.154, 21.826], [0.06, 6.202, 15.039], [1.999, 6.29, 16.6], [6.762, 5.076, 19.385], [7.866, 10.155, 21.827], [4.028, 1.4, 22.323], [2.719, 4.392, 17.285], [1.362, 6.649, 23.418], [7.91, 1.402, 23.783], [10.394, 6.651, 22.024], [10.393, 3.151, 22.026], [7.292, 3.132, 19.68], [2.657, 4.9, 23.794], [1.363, 3.149, 23.419], [0.955, 3.075, 18.892], [6.607, 1.112, 19.351], [3.597, 1.417, 20.088], [7.91, 4.901, 23.782], [6.617, 3.148, 23.413], [3.956, 8.401, 20.26], [9.28, 4.9, 22.311], [3.119, 3.236, 19.206], [1.861, 2.88, 16.236], [7.809, 10.018, 19.722], [0.216, 1.4, 23.839], [3.221, 1.97, 17.396], [9.118, 10.059, 18.142], [5.47, 1.399, 23.844], [6.35, 1.435, 16.399], [1.191, 6.014, 18.731], [1.363, 10.148, 23.419], [0.216, 4.901, 23.84], [2.616, 6.653, 21.837], [9.06, 1.373, 20.166], [10.165, 4.753, 18.607], [8.713, 3.164, 18.238], [5.119, 1.237, 17.924], [10.392, 10.149, 22.028], [8.116, 8.572, 14.684], [9.204, 6.681, 18.227], [5.141, 10.149, 22.031], [6.616, 6.648, 23.412], [2.657, 1.403, 23.796], [5.469, 8.398, 23.844], [2.845, 6.811, 19.685], [9.28, 1.4, 22.311], [0.274, 4.623, 16.524], [2.615, 3.154, 21.836], [7.867, 6.653, 21.826], [7.801, 6.757, 19.705], [1.073, 8.094, 16.861], [2.658, 8.402, 23.793], [4.029, 8.399, 22.322], [9.184, 8.409, 20.226], [10.479, 8.461, 18.481], [5.47, 4.899, 23.844], [7.909, 8.401, 23.781], [1.098, 0.086, 18.714], [2.831, 10.03, 19.649], [10.166, 1.421, 18.388], [0.215, 8.398, 23.841], [5.141, 3.149, 22.031], [6.761, 8.387, 19.316], [6.617, 10.148, 23.413], [9.28, 8.399, 22.311], [9.128, 4.907, 20.254], [3.485, 6.954, 17.746], [5.221, 3.117, 18.788], [5.141, 6.648, 22.03], [4.028, 4.899, 22.323], [2.615, 10.156, 21.837], [3.6, 4.944, 20.156], [2.455, 9.846, 16.281], [7.826, 2.885, 15.863], [4.07, 10.043, 18.088], [5.164, 5.642, 18.072], [10.013, 9.889, 14.882], [0.196, 1.826, 16.449], [9.132, 4.451, 14.953], [1.336, 0.291, 12.333], [1.844, 3.711, 14.405], [4.863, 1.079, 15.0], [3.767, 7.451, 12.653], [1.485, 8.366, 19.77], [10.09, 5.126, 15.425], [9.928, 2.318, 14.012], [9.071, 9.215, 14.782]]}, "structure_after_r2SCAN": {"cell_angstrom": [10.5, 10.5, 29.0], "elements": "O O O O O O Si O Si Si Si O O O O O Si Si Si O O O O O O Si Si Si O O O Si O O O O Si O O O O Si O O O O Si Si O O Si Si O O Si O O O O O Si Si Si Si O O O Si O O O Si O O Hf O O Hf O Hf O O O Hf O Hf O O O O Hf O Hf Hf Hf Hf O O O O O O Hf O O O Hf O Hf O O O O Hf O O Hf Hf O O O Hf O O Hf O Hf O O O Hf Hf O O O Hf Hf O O O O Hf O O Ag Ag O Ag O O O O O Ag Ag O C Ag C", "tags": "101110011011010001010010011000100001011110010000100011110011111001010101211122122221221112212111211211222111121122221212211221122111221221112221111111111111111", "positions_angstrom": [[7.751, 2.616, 9.761], [5.072, 6.774, 6.453], [5.732, 5.851, 9.784], [7.915, 4.458, 11.635], [1.02, 8.21, 11.959], [7.881, 7.636, 6.116], [1.552, 8.604, 6.459], [5.549, 8.49, 10.571], [4.118, 5.533, 9.78], [4.148, 9.952, 6.291], [7.987, 0.185, 11.532], [3.457, 6.674, 10.632], [2.979, 3.093, 6.36], [3.343, 2.025, 12.019], [3.766, 5.393, 8.183], [9.77, 1.144, 8.548], [4.413, 2.364, 6.592], [5.051, 9.91, 11.177], [8.202, 1.289, 8.952], [3.924, 3.981, 10.31], [1.189, 4.68, 7.942], [5.832, 3.13, 6.284], [3.968, 9.964, 12.466], [2.469, 7.542, 7.323], [9.342, 5.638, 5.395], [0.872, 6.629, 11.528], [2.851, 0.708, 12.819], [9.357, 4.074, 5.842], [6.7, 7.83, 8.308], [0.802, 9.751, 7.322], [1.015, 6.566, 9.906], [0.252, 5.694, 8.803], [4.373, 0.968, 5.744], [9.897, 6.681, 7.803], [2.63, 5.498, 5.86], [7.835, 6.968, 10.54], [3.447, 0.871, 8.745], [8.23, 1.728, 12.081], [0.598, 9.905, 9.95], [5.864, 2.79, 11.69], [9.838, 6.263, 11.921], [7.42, 2.819, 6.564], [1.883, 1.278, 8.562], [4.121, 4.384, 12.878], [0.444, 3.66, 5.754], [4.423, 2.023, 8.18], [1.805, 4.212, 6.486], [0.62, 0.262, 8.561], [6.452, 10.347, 11.993], [3.784, 10.035, 7.884], [9.432, 7.019, 6.263], [6.34, 7.835, 6.73], [2.852, 0.945, 14.409], [9.561, 4.967, 9.673], [6.423, 7.3, 9.81], [1.747, 5.533, 12.312], [8.34, 2.939, 5.156], [7.462, 1.465, 7.497], [3.059, 6.11, 14.52], [4.229, 0.373, 10.145], [4.317, 3.294, 11.704], [8.748, 5.658, 10.91], [2.694, 4.922, 13.477], [3.541, 6.37, 6.908], [8.438, 3.956, 7.24], [7.853, 0.04, 9.908], [2.795, 9.296, 5.586], [7.419, 2.975, 11.304], [5.598, 9.187, 6.166], [9.345, 9.891, 11.977], [0.24, 7.899, 5.719], [0.443, 9.66, 11.538], [8.034, 2.886, 21.453], [0.164, 5.93, 14.767], [2.054, 5.939, 16.299], [6.933, 4.843, 18.9], [8.033, 9.887, 21.454], [4.195, 1.132, 21.95], [2.848, 4.056, 16.906], [1.53, 6.381, 23.045], [8.077, 1.134, 23.41], [10.562, 6.383, 21.651], [10.561, 2.883, 21.653], [7.429, 2.913, 19.311], [2.824, 4.632, 23.421], [1.53, 2.881, 23.046], [1.106, 2.762, 18.559], [6.799, 0.867, 18.977], [3.771, 1.143, 19.717], [8.077, 4.634, 23.408], [6.784, 2.881, 23.04], [4.12, 8.129, 19.888], [9.447, 4.632, 21.938], [3.283, 2.985, 18.824], [2.095, 2.469, 15.809], [7.97, 9.763, 19.358], [0.384, 1.132, 23.466], [3.413, 1.667, 17.078], [9.254, 9.814, 17.759], [5.638, 1.131, 23.471], [6.437, 1.127, 15.97], [1.379, 5.643, 18.438], [1.53, 9.881, 23.046], [0.383, 4.633, 23.467], [2.784, 6.385, 21.464], [9.275, 1.056, 19.816], [10.323, 4.437, 18.272], [8.859, 2.845, 17.89], [5.293, 0.974, 17.565], [10.56, 9.881, 21.654], [7.885, 7.653, 14.675], [9.403, 6.415, 17.888], [5.308, 9.882, 21.658], [6.784, 6.381, 23.039], [2.825, 1.135, 23.422], [5.637, 8.131, 23.471], [3.012, 6.526, 19.322], [9.447, 1.132, 21.938], [0.289, 4.332, 16.23], [2.782, 2.886, 21.463], [8.035, 6.386, 21.453], [7.982, 6.497, 19.323], [1.2, 7.778, 16.536], [2.825, 8.134, 23.42], [4.196, 8.131, 21.948], [9.358, 8.161, 19.856], [10.636, 8.248, 18.131], [5.637, 4.632, 23.471], [8.076, 8.133, 23.408], [1.261, -0.217, 18.338], [3.0, 9.755, 19.297], [10.331, 1.141, 18.054], [0.383, 8.13, 23.468], [5.308, 2.882, 21.658], [6.946, 8.129, 18.944], [6.784, 9.88, 23.04], [9.448, 8.132, 21.938], [9.226, 4.608, 19.886], [3.58, 6.684, 17.368], [5.402, 2.857, 18.423], [5.309, 6.381, 21.656], [4.195, 4.631, 21.95], [2.782, 9.888, 21.464], [3.813, 4.677, 19.781], [2.828, 9.337, 16.048], [7.821, 2.724, 15.554], [4.282, 9.755, 17.742], [5.358, 5.487, 17.602], [9.694, 9.104, 14.706], [0.37, 1.495, 16.083], [9.081, 4.325, 14.742], [1.352, 0.269, 12.324], [1.992, 3.676, 14.206], [5.239, 0.319, 14.462], [3.859, 7.384, 12.662], [1.658, 8.083, 19.39], [10.11, 4.888, 15.17], [9.8, 1.346, 14.162], [8.801, 8.359, 14.692]]}, "run_times": ["melt and quench of 2 cells with the learned potential PET-MAD, 64 runs (159 atoms): 2,135 to 7,452 s each on 4 vCPUs (AMD EPYC, Intel Xeon).", "r²SCAN relaxation, 126 runs (159 atoms): 114 to 886 s each on 16 vCPUs (AMD EPYC, Intel Xeon).", "HSE06 single point, 4 runs (159 atoms): 567 to 666 s each on 16 vCPUs (AMD EPYC, Intel Xeon)."]}